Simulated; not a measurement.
{"formula": "AgAuGa2Te4", "space_group": "I-4", "property": "lattice thermal conductivity", "of": {"temperature_K": 600}, "method": {"name": "the phonons' Boltzmann equation with three-phonon, four-phonon and isotope scattering, and wave-like tunnelling between branches, on forces from r²SCAN+rVV10", "program": "The DFT code, phono3py 4.13 and FourPhonon 1.3, with our own scripts for the force constants", "known_error": "In our tests near 300 K, some in PBEsol, crystals that were too anharmonic for this method or had imaginary modes came out at 0.3 to 4 times the measured value."}, "notes": ["Ag and Au are ordered here on sites with like surroundings, over which a real sample may mix them at random. The conductivity is the ordered model's. Scattering by disorder is left out, so the disordered alloy's may be several times lower, above all where it mixes unlike masses.", "Wavevectors q are in the reciprocal axes of the conventional cell.", "The values leave out spin–orbit coupling.", "The remaining notes are on the crystal's structure and ground state.", "The ground state's two gaps alone don't show whether spin–orbit coupling has inverted the bands.", "r²SCAN+rVV10 puts Cu's and Ag's filled d levels too high, so such a compound's gap is typically 0.6 to 1.1 eV too narrow, and can close.", "With spin–orbit coupling a gap in r²SCAN+rVV10 is usually too narrow, unless the bands are inverted, so it needn't be nearer the real one than the gap without."], "caution": "Some of these results are doubtful; see the notes after them.", "structure": {"cell": {"a": 6.271, "c": 12.132}, "sites": [["Ag", "2a", 0, 0, 0], ["Au", "2c", 0, 0.5, 0.25], ["Ga", "2b", 0, 0, 0.5], ["Ga", "2d", 0, 0.5, 0.75], ["Te", "8g", 0.2358, 0.2479, 0.6259]], "relaxed_in": "r²SCAN+rVV10", "starting_structure": "a calculated one from the Open Quantum Materials Database"}, "values": {"conductivity_W_per_m_K": null}, "ground_state": {"method": "r²SCAN+rVV10", "program": "dft", "energy_above_hull_meV_per_atom": 21, "magnetic_order": "none"}, "notes_on_the_results": {"notes": ["The conductivity isn't settled, since in displacements as large as thermal motion's at 600 K the cubic forces are 32.2% of the harmonic ones, and we trust force constants of the lattice at rest only up to 30%. The fitted force constants give no imaginary phonon.", "Its phonons' widths are on average 16.0% of their frequencies, counting none as over 100%, where we trust this perturbation theory only up to 8%. Without four-phonon scattering, whose calculated rates are unsure once they are so high, the mean width would be 9.9%. The solution itself came to 0.33 W/(m K), as a mean over directions. That and the figures below may be far off, and count as no values. In our tests, crystals that were too anharmonic mostly came out at 0.4 to 0.9 times their measured conductivities, but CuI at 4 times. The force constants were fitted to the forces in 178 randomly displaced supercells, without the long-range forces of Born charges, for which the crystal's gap in r²SCAN+rVV10 is too narrow.", "By direction, the solution came to 0.35 W/(m K) in the plane of a and b, and 0.29 along c.", "The heat capacity is 1.38 MJ/(m³ K). In displacements as large as classical thermal motion's, the cubic forces are 32% of the harmonic ones. The strongest bonds set that figure, which says little of a loosely held atom. Over all the modes, most of which carry little heat, the phonons' widths are on average 16.0% of their frequencies, and would be 9.9% without four-phonon scattering. Four-phonon collisions make 44% of the scattering of those that carry the heat.", "Half of the heat is carried by phonons below 32 cm⁻¹, and nine tenths below 80, in a spectrum that reaches 214 and whose widest gap runs from 150 to 194. Half is carried by free paths of over 2.8 nm, in modes that hold 0.96% of the heat capacity. Half is carried by phonons that are faster than 1.3 km/s, and half by those that live longer than 2.0 ps. These medians follow whichever modes still carry the heat, so more scattering can raise them.", "By frequency, in steps of 10 cm⁻¹ from zero, the shares of the heat are 22, 18, 7, 14, 8, 6, 8, 8, 3 and 1%, with 5% above 100. By branch, counted from the lowest at each wavevector, the first 6 carry 22, 20, 3, 8, 13 and 4%, and the other 18 together 30%.", "These are the 8 modes with the largest shares of the heat on this mesh of 1,210 wavevectors, each with its number of equivalent wavevectors, its frequency, speed and lifetime, and their joint share: branch 2 at q = (1/11, 0, 0), ×4, 10 cm⁻¹, 1.9 km/s, 49 ps, 9.6%; branch 1 at q = (1/11, 0, 1/5), ×8, 9 cm⁻¹, 1.2 km/s, 30 ps, 4.5%; branch 1 at q = (1/11, 0, 0), ×4, 9 cm⁻¹, 1.7 km/s, 27 ps, 4.4%; branch 1 at q = (1/11, 1/11, 0), ×4, 9 cm⁻¹, 1.3 km/s, 46 ps, 3.6%; branch 2 at q = (1/11, 1/11, 0), ×4, 13 cm⁻¹, 1.7 km/s, 15 ps, 2.0%; branch 1 at q = (1/11, 1/11, 1/5), ×8, 12 cm⁻¹, 1.2 km/s, 14 ps, 1.9%; branch 2 at q = (1/11, 0, 1/5), ×8, 13 cm⁻¹, 1.5 km/s, 7.3 ps, 1.8%; branch 2 at q = (1/11, 1/11, 1/5), ×8, 13 cm⁻¹, 1.3 km/s, 11 ps, 1.7%. The modes nearest Γ also stand for the longer waves that the mesh misses, so their shares, and those of the lowest frequencies, depend on the mesh. The four-phonon rates are sampled at random, so the lifetime and share of a mode that is scattered mostly that way can be far off.", "It would be 63% higher without four-phonon scattering, the same with one isotope of each element, and the same by relaxation times, which treat every collision as resisting the flow. Tunnelling between modes gives 45% of it, or 0.15 W/(m K), which is left out of the shares of the heat above. Our own correction for the longest sound waves, which phono3py's mesh samples poorly, gives 7% of the conductivity. In grains of 100 nm, whose walls scatter every phonon, it is 0.30 W/(m K), or 91% as much. That includes 0.15 W/(m K) of tunnelling, which was calculated again with the walls' scattering added to the modes' widths. Of the heat in those grains, tunnelling aside, half is carried below 37 cm⁻¹ and nine tenths below 81, and the lowest three branches carry 37%. With tunnelling, the conductivity within such a grain is 0.31 W/(m K) along a, 0.31 along b and 0.28 along c. Tunnelling isn't calculated again for the mean values without four-phonon scattering and with one isotope of each element, but is held at 0.15 W/(m K).", "By the fitted force constants, the lowest optical mode at Γ is 21 cm⁻¹, moving the atoms mostly perpendicular to c, with 41% of its kinetic energy on Au, 33% on Te and 22% on Ag; and the lowest mode of the waves that double the cell, at the zone-boundary point q = (0, 0, 1), is 19 cm⁻¹, moving the atoms mostly perpendicular to c, with 57% of its kinetic energy on Au, 28% on Te and 14% on Ag. Under 40 cm⁻¹ the fit can be off by tens of cm⁻¹, and can hide a weak instability. A mode can be low because its atoms are heavy, so these shares needn't show which atom is held most loosely.", "At 600 K its phonons are strongly damped. Heat then also shifts their frequencies, which is left out, and can change the value by a third or more.", "A separate calculation of its harmonic spectrum, by frozen waves, found no imaginary mode at its own wavevectors."]}, "run_times": {"this_property": ["Drawing of randomly displaced supercells: 1 s on 4 vCPUs (AMD EPYC).", "r²SCAN+rVV10 single point, 182 runs: from 13 s (32 atoms, 16 k-points) to 86 s (40 atoms, 60 k-points) on 16 vCPUs, summing to 78 min.", "phono3py and FourPhonon, phonon Boltzmann transport with three-phonon scattering and randomly sampled four-phonon processes, after a fit of force constants to given forces (8 atoms, 1,210 three-phonon q-points): 2.8 min on 16 vCPUs (AMD EPYC).", "Together these used 22 vCPU-hours."]}}